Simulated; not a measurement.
{"material": "amorphous In₁₁Te₈₉", "nominal_atomic_percent": {"In": 11.0, "Te": 89.0}, "how_its_cells_were_made": "A learned potential (a NEP) cooled 6 melts of about 100 atoms (starting temperature 1200 K) at 0.7 to 2.1 K/ps, under 0.3 GPa, and another, PET-MAD, annealed them. VASP, in r²SCAN+rVV10 without spin, then relaxed each glass's atoms and volume at 0 K. The melts were cooled under a load, which was chosen to bring six trial glasses near their measured densities. So fast a quench leaves more disorder than a real glass has, and the composition may really crystallise or unmix.", "cell": "Number 5 of 6. One cell's values scatter about the glass's.", "atoms_in_the_cell": {"In": 12, "Te": 91}, "structure": {"method": "A learned potential's quench, last relaxed in r²SCAN+rVV10 by our DFT code.", "cubic_cell_side_angstrom": 15.599, "positions_angstrom": {"In": [[1.41, 9.69, 12.5], [8.78, 9.53, 14.92], [2.42, 4.93, 1.66], [1.63, 12.79, 4.09], [1.08, 10.01, 7.07], [12.03, 8.33, 13.78], [3.31, 12.76, 12.26], [6.74, 3.28, 5.79], [10.8, 11.29, 11.31], [12.84, 2.15, 5.18], [4.22, 4.43, 13.2], [13.47, 5.65, 5.89]], "Te": [[10.81, 0.31, 14.89], [11.35, 9.84, 0.46], [3.08, 10.93, 14.49], [9.39, 7.41, 13.11], [8.02, 7.62, 5.64], [2.91, 1.27, 5.68], [6.4, 6.38, 0.61], [4.09, 4.11, 5.15], [14.55, 11.03, 13.19], [11.52, 9.22, 5.13], [10.8, 7.24, 8.97], [8.94, 8.91, 10.38], [1.45, 7.23, 7.52], [7.05, 12.36, 5.66], [9.55, 5.44, 0.77], [2.45, 5.13, 11.03], [11.53, 13.27, 14.81], [7.7, 14.67, 1.05], [1.85, 8.91, 1.7], [4.62, 5.22, 8.15], [15.37, 10.69, 4.57], [5.42, 7.44, 4.57], [1.0, 14.77, 8.59], [7.32, 5.24, 7.74], [12.63, 13.57, 11.97], [2.93, 10.73, 10.33], [11.16, 0.05, 10.72], [13.48, 0.37, 9.19], [8.69, 11.95, 13.29], [9.23, 9.2, 3.55], [9.91, 4.94, 3.6], [12.7, 7.15, 3.68], [1.21, 14.63, 12.25], [5.56, 14.44, 12.75], [14.29, 6.65, 8.4], [4.42, 8.07, 7.05], [2.72, 1.0, 2.71], [8.32, 2.55, 13.08], [10.59, 15.1, 3.71], [2.04, 6.95, 3.62], [12.25, 15.36, 6.6], [9.07, 0.27, 7.03], [0.72, 12.27, 0.13], [12.16, 1.72, 2.54], [8.34, 2.64, 3.64], [5.72, 12.1, 8.14], [5.64, 8.74, 13.08], [6.7, 4.67, 11.93], [10.53, 4.97, 10.53], [6.29, 0.8, 7.17], [4.1, 0.75, 10.72], [15.56, 15.0, 3.5], [3.43, 2.16, 14.62], [12.95, 3.85, 14.54], [13.47, 1.2, 14.48], [5.29, 14.11, 4.35], [15.26, 3.43, 5.82], [14.76, 9.23, 1.28], [1.65, 14.81, 14.98], [3.63, 10.78, 6.23], [13.06, 11.41, 7.85], [10.0, 12.61, 8.83], [4.57, 3.19, 2.44], [14.03, 13.94, 1.41], [6.68, 9.09, 1.17], [3.67, 6.49, 15.14], [7.53, 13.6, 9.79], [6.25, 2.19, 9.77], [10.98, 4.06, 6.33], [0.55, 3.09, 11.67], [13.15, 4.38, 11.38], [14.1, 3.72, 8.73], [0.82, 3.15, 14.43], [9.89, 2.44, 8.56], [3.98, 12.42, 2.6], [0.78, 6.93, 12.76], [5.15, 14.37, 15.54], [11.28, 12.81, 2.31], [14.41, 7.2, 14.97], [5.09, 7.27, 10.81], [8.15, 3.1, 0.15], [13.86, 12.92, 5.67], [13.05, 9.42, 11.36], [2.88, 13.99, 6.49], [13.53, 4.36, 1.75], [9.06, 10.22, 7.69], [2.26, 1.73, 8.61], [0.35, 2.96, 2.18], [15.58, 11.51, 9.15], [6.66, 10.92, 11.56], [8.29, 12.23, 2.36]]}}, "density": {"method": "The volume that VASP's r²SCAN+rVV10 gave after the learned potential's quench.", "known_error": "It was about 4% under the measured density in 32 chalcogenide glasses and films.", "g_per_cm3": 5.68}, "thermal_conductivity": {"method": "Calculated by the harmonic theory of Allen and Feldman, in r²SCAN+rVV10 without spin, by our plane-wave PAW DFT code. That relaxed the cell's atoms again at its volume, to 0.003 eV/Å, and found its force constants by perturbation theory, at 300 eV and Γ. They were interpolated to 4×4×4 wavevectors. The long-ranged forces of the Born charges are left out in this cell, where the filled and empty levels at that k-point, which may be a defect's, lie within 0.5 eV, and the levels there are smeared by 0.05 eV. A mode's diffusivity sums its couplings to the others by the heat flux, and we gave that sum's delta function a Gaussian's standard deviation of 0.24 meV, which is four spacings of the lower half of the modes. The modes have Bose–Einstein statistics, and the structure is frozen at every temperature. Anharmonicity, the long free paths of sound waves, any electrons' heat and a film's interfaces are left out.", "known_error": "It usually reads low, and it failed its check on changes. For about 35 chalcogenide glasses and films at room temperature, it gave a median of about 0.75 of the measured value, and 0.6 to 1.15 for eight in ten. Most bulk selenides read about 0.7, as did Ge₂Sb₂Te₅, the best-measured film, while one laboratory's films and two Te-rich glasses mostly read high. It followed the changes among bulk Ge–Ga–Se glasses, but among like tellurides it did worse than assuming none. Other temperatures are unchecked, and many such glasses soften or crystallise below 600 K.", "at_300_k_w_per_m_k": 0.128, "along_x_y_and_z_at_300_k_w_per_m_k": [0.131, 0.118, 0.136], "by_temperature_w_per_m_k": {"100 K": 0.122, "150 K": 0.126, "200 K": 0.127, "250 K": 0.128, "300 K": 0.128, "400 K": 0.129, "500 K": 0.129, "600 K": 0.129}}, "notes_on_the_results": {"remarks": ["1 of the 6 melts showed Bragg peaks at first, and ended amorphous only when cooled again, faster."]}, "run_times": ["r²SCAN+rVV10 relaxation, perturbation theory and Allen–Feldman sums in our DFT code (103 atoms): 4,279 s on 16 vCPUs (AMD EPYC)."]}